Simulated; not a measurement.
{"formula": "ZrFe6Ge4", "space_group": "R-3m", "property": "magnetic moments under pressure", "method": {"name": "r²SCAN, from cells of slightly less and more volume with the shape and atoms relaxed, at 0 K", "program": "dft", "known_error": "In our tests of r²SCAN on three strongly magnetic metals, the net moment's fall with pressure was within 12% of the measured one in two of them, but three times too small in YFe₂, and in 29 crystals whose d ln m/d ln V was 1 or more, another meta-GGA found no magnetic order in half, and typically differed by a factor of two in the rest."}, "notes": ["The remaining notes are on the crystal's structure and ground state.", "r²SCAN puts the magnetic metals Cr, Fe and Co too low in energy beside many of their compounds, so one that has been made can seem unstable, most of all where that element is among its competing phases.", "r²SCAN can give a metal moments that are too large, or that the real one lacks, and can choose the wrong order."], "values": {"log_moment_slope_with_log_volume": 0.65, "hydrostatic_bulk_modulus_GPa": 147}, "structure": {"cell": {"a": 5.095, "c": 20.052}, "sites": [["Zr", "3a", 0, 0, 0], ["Fe", "18h", 0.1632, 0.8368, 0.4366], ["Ge", "6c", 0, 0, 0.131], ["Ge", "6c", 0, 0, 0.3329]], "relaxed_in": "r²SCAN", "starting_structure": "a calculated one from the Materials Cloud three-dimensional crystals database, as copied in the data set Massive Atomic Diversity"}, "ground_state": {"method": "r²SCAN", "program": "dft", "energy_above_hull_meV_per_atom": 4, "magnetic_order": "antiferromagnetic"}, "notes_on_the_results": {"notes": ["With 2% less and more volume (steps of 0.02 in ln V), and the shape and atoms relaxed, in the same magnetic order, the pressure changes by +3.09 and −2.81 GPa, which is a bulk modulus of 147 GPa. Each 1% of volume changes a by 0.34% and c by 0.32%.", "The integral of the spin density's size, which is 1.62 μB per atom, changes by −1.32% when squeezed and by +1.29% when stretched, so d ln m/d ln V is 0.65."]}, "run_times": {"this_property": ["r²SCAN relaxation in a fixed cell, 5 runs (22 atoms, 392 k-points, spin-polarised): from 35 s (1 step) to 80 s (3 steps) on 16 vCPUs, summing to 4.9 min."]}}